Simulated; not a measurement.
{"case": "As in place of Ge or Si at the interface of Si₀.₅Ge₀.₅ on Si(110)", "method": "The results below are calculated by density functional theory, and not measured. Each follows the name of its functional. The learned potential PET-MAD relaxed 232 starting structures. From its lowest and displacements of the best, r²SCAN in our DFT code (PAW, 500 eV, Gaussian smearing of 0.1 eV) relaxed 25 to 0.02 eV/Å on a shifted 3×3 k-mesh, and gave the listed sites' values on 7×7. The cell keeps the clean superlattice's size. HSE06, also in our DFT code, ran on the whole cell at r²SCAN's structures. Its value is its difference from r²SCAN on 2×2, added to r²SCAN's. Taking that on 2×2 with another shift instead moves the energies and shifts that are given by up to 0.01 eV. Band edges are the bulk crystal's in the same functional, placed in the cell by the potential at its atoms. For the lower density, only each region's lowest site, and any undistorted rival of a distorted one, were relaxed again by r²SCAN in a wider cell, with spin where they had it and values on 3×4. The meshes leave a change of under about 0.03 eV between the densities unresolved. A site has spin only where a moment is given. Nothing has spin–orbit coupling.", "check_against_measurements": "Eight partition energies, of B, P and As between Si or Ge and SiGe and of Be and Zn at junctions on GaAs and InP, were compared with values worked out from measured concentrations, after scaling to the measured alloy where that differed. r²SCAN had the preferred side right in all eight and missed them by 0.05 eV (root mean square), and HSE06 by 0.07 eV, against 0.12 eV for guessing no preference. Arsenic was tested only against Ge, and the values on Si are means over two ordered alloys, of which that with 25% Ge gave P no preference. No measurement tested the segregation energies to the interface itself, the shifts, the offsets, any interstitial, any other dopant or host, or any other sort of junction.", "numerical_checks": "In 13 cases at such junctions, r²SCAN single points in VASP came within 0.02 eV of our DFT code's for one segregation energy each and any shift, and a finer k-mesh moved those by up to 0.02 eV. A longer search found no lower site for that energy. In eight more, with Li, Na, Cu, Br, Tl, Pb, Sc and Cd, r²SCAN in VASP came within 0.03 eV.", "limits": "This is one ordered interface at 0 K, with one dopant atom in each cell. It has no steps, dislocations, vacancies, clusters or second phases, which can dominate a real sample, and nothing tests whether so much of the dopant would dissolve.", "interface": "Calculated figures here are r²SCAN's, unless another method is named. The cell is a coherent (110) superlattice of 27 Å of Si and 28 Å of Si₀.₅Ge₀.₅, in the diamond structure, at r²SCAN's lattice constant of Si (a = 5.444 Å). The Si₀.₅Ge₀.₅ is compressed by 1.9% in the plane. The Si₀.₅Ge₀.₅ is an ordered stand-in for the random alloy, in which every atom has two Ge and two Si neighbours. The atoms and the period were relaxed in r²SCAN from the ideal lattice's sites. No intermixed or stepped interface was tried, and there are no dislocations.", "definitions": "The segregation energy is that of the cell with As on the lowest site found at the interface, less that with it on the lowest found in one side's interior, both in place of Ge or Si. It is negative where the dopant prefers the interface, which reaches from about 5.0 Å under the boundary to 3.9 Å over it. The boundary is the height at which Si, below, meets Si₀.₅Ge₀.₅. The energies in sites count from that lowest site at the interface. Every cell is neutral and has one dopant, so in an interior too the dopants form a sheet. Its carriers can pass to the other side, 1 to 2 nm away, so that reference isn't a bulk crystal's at a set Fermi level. The shift is the rise that the dopant gives to the bands of Si₀.₅Ge₀.₅ against those of Si, from the electrostatic potential at each side's deep atoms, followed along its slope to the boundary. Only one of the cell's two interfaces is doped. An offset is the edge of Si₀.₅Ge₀.₅ less that of Si. As was also tried as an interstitial, with DFT only where the potential put that near the lowest. Sites that replace different atoms are compared at the chemical potentials that the crystals Si and SiGe set.", "warnings": ["The alloy is one ordered arrangement. In r²SCAN two such alloys on Si departed from a steady trend with Ge by about 0.1 eV in the conduction offset and 0.06 eV in donors' energies, so smaller values needn't have a random alloy's sign."], "dopant_density_in_1e14_per_cm2": 1.19, "segregation_energy_eV": {"from the interior of Si": {"r2SCAN": 0.01, "HSE06": 0.01}, "from the interior of Si₀.₅Ge₀.₅": {"r2SCAN": -0.02, "HSE06": 0.0}}, "band_offset_shift_eV": {"r2SCAN": null, "HSE06": null}, "lowest_site_at_the_interface": {"relaxed_in": "r2SCAN", "place": "the second atomic layer of Si", "sort": "in place of Si", "height_over_the_boundary_A": -2.9, "neighbours": "4 Si at 2.42 to 2.43 Å", "replaces_atom": 99}, "partition_energy_eV": {"inside Si₀.₅Ge₀.₅ less inside Si": {"r2SCAN": 0.02, "HSE06": 0.01}}, "band_offsets_eV": {"r2SCAN": {"clean": {"valence": 0.4, "conduction": -0.02}}, "HSE06": {"clean": {"valence": 0.43, "conduction": -0.05}}}, "at_a_lower_density_in_r2SCAN": {"dopant_density_in_1e14_per_cm2": 0.6, "segregation_energy_eV": {"from the interior of Si": -0.01, "from the interior of Si₀.₅Ge₀.₅": 0.03}, "band_offset_shift_eV": null, "neighbours_at_the_interface": "4 Si at 2.42 to 2.43 Å"}, "sites": [{"relaxed_in": "r2SCAN", "place": "the interior of Si", "sort": "in place of Si", "height_over_the_boundary_A": -14.4, "neighbours": "4 Si at 2.42 to 2.43 Å", "replaces_atom": 49, "counts_as_the_interface": false, "energy_eV": {"r2SCAN": -0.01, "HSE06": -0.01}}, {"relaxed_in": "r2SCAN", "place": "the fifth atomic layer of Si", "sort": "in place of Si", "height_over_the_boundary_A": -8.7, "neighbours": "4 Si at 2.43 Å", "replaces_atom": 73, "counts_as_the_interface": false, "energy_eV": {"r2SCAN": 0.0}}, {"relaxed_in": "r2SCAN", "place": "the third atomic layer of Si", "sort": "in place of Si", "height_over_the_boundary_A": -4.8, "neighbours": "4 Si at 2.42 to 2.43 Å", "replaces_atom": 89, "counts_as_the_interface": true, "energy_eV": {"r2SCAN": 0.01, "HSE06": 0.01}, "band_offset_shift_eV": {"r2SCAN": null, "HSE06": null}}, {"relaxed_in": "r2SCAN", "place": "the second atomic layer of Si", "sort": "in place of Si", "height_over_the_boundary_A": -2.9, "neighbours": "4 Si at 2.42 to 2.43 Å", "replaces_atom": 99, "counts_as_the_interface": true, "energy_eV": {"r2SCAN": 0.0, "HSE06": 0.0}, "band_offset_shift_eV": {"r2SCAN": null, "HSE06": null}}, {"relaxed_in": "r2SCAN", "place": "the second atomic layer of Si", "sort": "in place of Si", "height_over_the_boundary_A": -2.9, "neighbours": "4 Si at 2.42 to 2.43 Å", "replaces_atom": 97, "counts_as_the_interface": true, "energy_eV": {"r2SCAN": 0.02}, "band_offset_shift_eV": {"r2SCAN": null}}, {"relaxed_in": "r2SCAN", "place": "the first atomic layer of Si", "sort": "in place of Si", "height_over_the_boundary_A": -1.0, "neighbours": "4 Si at 2.42 to 2.43 Å", "replaces_atom": 107, "counts_as_the_interface": true, "energy_eV": {"r2SCAN": 0.02}, "band_offset_shift_eV": {"r2SCAN": null}}, {"relaxed_in": "r2SCAN", "place": "the interior of Si₀.₅Ge₀.₅", "sort": "in place of Ge", "height_over_the_boundary_A": 12.8, "neighbours": "2 Si at 2.40 to 2.42 Å and 2 Ge at 2.46 to 2.48 Å", "replaces_atom": 163, "counts_as_the_interface": false, "energy_eV": {"r2SCAN": 0.02, "HSE06": 0.0}}, {"relaxed_in": "r2SCAN", "place": "the interior of Si₀.₅Ge₀.₅", "sort": "in place of Si", "height_over_the_boundary_A": 12.9, "neighbours": "2 Si at 2.40 to 2.42 Å and 2 Ge at 2.46 to 2.48 Å", "replaces_atom": 161, "counts_as_the_interface": false, "energy_eV": {"r2SCAN": 0.07}}], "change_in_an_electrons_potential_energy": {"about": "In r²SCAN, with the dopant on that lowest site: the median over the other atoms in slices of 4 Å, against the deep atoms of Si.", "height_over_the_boundary_A": [-25, -21, -17, -13, -10, -6, -2, 2, 6, 10, 14, 18, 22, 26], "eV": [0.06, 0.06, 0.04, 0.01, -0.05, -0.18, -0.24, -0.15, -0.06, -0.01, 0.02, 0.04, 0.05, 0.06]}, "why_null": ["For r²SCAN's shift, HSE06's shift, the lower density's shift and a shift in sites: the doped cell has a partly filled band or bent bands, so that the shift depends on where it's read."], "structures": {"about": "Cartesian positions in Å, both relaxed in r²SCAN. The doped one has the lowest site at the interface, and began from PET-MAD's relaxed structure. Atoms count from 1.", "cell": [[9.4299, 0.0, 0.0], [3.1433, 8.8906, 0.0], [0.0, 0.0, 54.6687]], "boundary_z": 26.69, "clean": ["Si -0.005 0.027 0.717", "Si 6.281 4.472 0.716", "Si 7.075 6.684 0.699", "Si 0.789 2.239 0.699", "Si 7.074 -0.026 0.715", "Si 3.931 4.419 0.716", "Si 3.139 2.206 0.699", "Si 9.425 6.651 0.699", "Si 3.927 7.781 2.624", "Si 7.071 3.336 2.623", "Si 6.283 7.784 2.625", "Si 9.427 3.339 2.625", "Si 6.286 1.110 2.623", "Si 3.143 5.555 2.623", "Si 3.930 1.107 2.626", "Si 10.217 5.553 2.626", "Si 3.141 2.226 4.546", "Si 9.428 6.671 4.546", "Si 7.071 6.665 4.545", "Si 0.784 2.220 4.545", "Si 7.072 0.003 4.551", "Si 3.928 4.448 4.551", "Si -0.001 -0.003 4.551", "Si 6.285 4.442 4.551", "Si 3.927 1.112 6.471", "Si 10.214 5.557 6.471", "Si 6.286 7.778 6.470", "Si 9.429 3.333 6.471", "Si 3.928 7.778 6.476", "Si 7.072 3.333 6.476", "Si 6.284 1.112 6.475", "Si 3.141 5.557 6.475", "Si -0.002 0.000 8.399", "Si 6.285 4.446 8.399", "Si 7.071 6.668 8.397", "Si 0.784 2.223 8.398", "Si 7.070 -0.001 8.399", "Si 3.927 4.445 8.399", "Si 3.141 2.222 8.397", "Si 9.428 6.667 8.398", "Si 3.927 7.779 10.324", "Si 7.070 3.335 10.324", "Si 6.284 7.779 10.323", "Si 9.428 3.334 10.323", "Si 6.285 1.111 10.324", "Si 3.142 5.556 10.324", "Si 3.927 1.111 10.323", "Si 10.214 5.556 10.323", "Si 3.141 2.222 12.249", "Si 9.427 6.668 12.248", "Si 7.070 6.668 12.249", "Si 0.783 2.223 12.249", "Si 7.070 0.000 12.249", "Si 3.926 4.445 12.250", "Si -0.002 0.000 12.249", "Si 6.284 4.445 12.250", "Si 3.927 1.112 14.175", "Si 10.213 5.557 14.175", "Si 6.284 7.780 14.175", "Si 9.428 3.334 14.175", "Si 3.927 7.779 14.174", "Si 7.070 3.334 14.174", "Si 6.285 1.111 14.174", "Si 3.141 5.557 14.175", "Si -0.002 0.000 16.099", "Si 6.284 4.445 16.099", "Si 7.070 6.668 16.100", "Si 0.784 2.223 16.100", "Si 7.071 0.000 16.099", "Si 3.927 4.446 16.100", "Si 3.141 2.223 16.100", "Si 9.428 6.668 16.100", "Si 3.928 7.780 18.024", "Si 7.071 3.335 18.024", "Si 6.285 7.779 18.025", "Si 9.429 3.334 18.026", "Si 6.284 1.112 18.024", "Si 3.141 5.557 18.025", "Si 3.927 1.112 18.025", "Si 10.214 5.557 18.026", "Si 3.142 2.222 19.952", "Si 9.428 6.667 19.952", "Si 7.070 6.670 19.952", "Si 0.784 2.225 19.953", "Si 7.071 -0.001 19.948", "Si 3.928 4.444 19.948", "Si -0.002 0.002 19.948", "Si 6.285 4.447 19.947", "Si 3.931 1.111 21.878", "Si 10.218 5.557 21.878", "Si 6.282 7.781 21.878", "Si 9.425 3.336 21.878", "Si 3.924 7.781 21.872", "Si 7.068 3.335 21.872", "Si 6.287 1.111 21.872", "Si 3.145 5.556 21.871", "Si -0.001 0.000 23.800", "Si 6.286 4.444 23.800", "Si 7.075 6.664 23.797", "Si 0.789 2.219 23.797", "Si 7.069 0.002 23.800", "Si 3.926 4.448 23.799", "Si 3.139 2.228 23.797", "Si 9.426 6.672 23.798", "Si 3.951 7.768 25.707", "Si 7.095 3.322 25.707", "Si 6.302 7.777 25.722", "Si 9.446 3.332 25.723", "Si 6.261 1.124 25.707", "Si 3.118 5.570 25.707", "Si 3.910 1.114 25.724", "Si 10.197 5.559 25.725", "Si 3.135 2.179 27.680", "Si 9.421 6.624 27.680", "Si 7.078 6.714 27.679", "Si 0.792 2.268 27.680", "Ge 7.046 -0.019 27.652", "Ge 3.903 4.426 27.652", "Ge 0.027 0.020 27.653", "Ge 6.314 4.465 27.653", "Si 3.910 1.106 29.634", "Si 10.197 5.550 29.634", "Si 6.304 7.786 29.634", "Si 9.448 3.340 29.634", "Ge 3.934 7.807 29.676", "Ge 7.077 3.361 29.676", "Ge 6.281 1.085 29.675", "Ge 3.138 5.530 29.675", "Si -0.010 -0.020 31.660", "Si 6.276 4.426 31.659", "Ge 7.048 6.665 31.608", "Ge 0.762 2.220 31.610", "Si 7.082 0.020 31.659", "Si 3.939 4.466 31.659", "Ge 3.168 2.227 31.609", "Ge 9.454 6.671 31.609", "Si 3.911 7.775 33.597", "Si 7.055 3.330 33.596", "Ge 6.280 7.756 33.635", "Ge 9.424 3.311 33.637", "Si 6.305 1.117 33.596", "Si 3.161 5.562 33.596", "Ge 3.936 1.135 33.636", "Ge 10.222 5.581 33.636", "Si 3.133 2.206 35.616", "Si 9.420 6.652 35.617", "Si 7.083 6.686 35.616", "Si 0.796 2.240 35.617", "Ge 7.048 0.000 35.573", "Ge 3.906 4.445 35.572", "Ge 0.024 0.000 35.573", "Ge 6.311 4.446 35.573", "Si 3.911 1.108 37.553", "Si 10.198 5.553 37.553", "Si 6.305 7.785 37.554", "Si 9.449 3.340 37.554", "Ge 3.936 7.802 37.600", "Ge 7.080 3.358 37.599", "Ge 6.280 1.089 37.600", "Ge 3.137 5.533 37.599", "Si -0.010 -0.015 39.578", "Si 6.277 4.431 39.577", "Ge 7.048 6.670 39.532", "Ge 0.762 2.225 39.533", "Si 7.083 0.016 39.578", "Si 3.940 4.462 39.578", "Ge 3.167 2.223 39.532", "Ge 9.453 6.668 39.531", "Si 3.911 7.776 41.514", "Si 7.054 3.331 41.514", "Ge 6.280 7.758 41.561", "Ge 9.423 3.313 41.561", "Si 6.305 1.116 41.515", "Si 3.162 5.562 41.514", "Ge 3.937 1.135 41.560", "Ge 10.223 5.581 41.559", "Si 3.133 2.208 43.538", "Si 9.419 6.652 43.538", "Si 7.083 6.684 43.539", "Si 0.796 2.239 43.538", "Ge 7.048 0.001 43.494", "Ge 3.905 4.447 43.493", "Ge 0.024 0.000 43.492", "Ge 6.310 4.445 43.492", "Si 3.909 1.107 45.475", "Si 10.197 5.552 45.475", "Si 6.306 7.783 45.476", "Si 9.450 3.338 45.477", "Ge 3.938 7.803 45.519", "Ge 7.081 3.358 45.519", "Ge 6.278 1.091 45.519", "Ge 3.135 5.535 45.519", "Si -0.011 -0.015 47.496", "Si 6.276 4.430 47.496", "Ge 7.049 6.669 47.456", "Ge 0.761 2.224 47.457", "Si 7.082 0.015 47.495", "Si 3.939 4.460 47.495", "Ge 3.167 2.221 47.456", "Ge 9.455 6.666 47.455", "Si 3.907 7.776 49.432", "Si 7.051 3.331 49.432", "Ge 6.276 7.758 49.482", "Ge 9.419 3.314 49.483", "Si 6.309 1.114 49.433", "Si 3.166 5.559 49.433", "Ge 3.941 1.134 49.483", "Ge 10.228 5.580 49.483", "Si 3.131 2.207 51.458", "Si 9.417 6.652 51.458", "Si 7.083 6.683 51.457", "Si 0.797 2.238 51.458", "Ge 7.046 0.003 51.416", "Ge 3.902 4.449 51.417", "Ge 0.027 -0.004 51.415", "Ge 6.313 4.441 51.415", "Si 3.885 1.119 53.412", "Si 10.172 5.564 53.412", "Si 6.331 7.771 53.412", "Si 9.474 3.326 53.412", "Ge 3.956 7.799 53.439", "Ge 7.099 3.354 53.439", "Ge 6.260 1.093 53.438", "Ge 3.116 5.539 53.439"], "doped": ["Si -0.008 0.025 0.721", "Si 6.278 4.470 0.720", "Si 7.072 6.683 0.704", "Si 0.785 2.238 0.704", "Si 7.072 -0.028 0.721", "Si 3.928 4.418 0.721", "Si 3.135 2.205 0.704", "Si 9.422 6.650 0.704", "Si 3.924 7.780 2.628", "Si 7.067 3.334 2.628", "Si 6.279 7.782 2.630", "Si 9.423 3.337 2.630", "Si 6.282 1.108 2.628", "Si 3.139 5.554 2.628", "Si 3.927 1.105 2.630", "Si 10.213 5.551 2.630", "Si 3.138 2.224 4.549", "Si 9.425 6.670 4.549", "Si 7.067 6.663 4.550", "Si 0.781 2.218 4.549", "Si 7.068 0.001 4.555", "Si 3.924 4.447 4.555", "Si -0.006 -0.004 4.555", "Si 6.281 4.441 4.555", "Si 3.923 1.110 6.474", "Si 10.209 5.556 6.474", "Si 6.281 7.777 6.474", "Si 9.424 3.332 6.474", "Si 3.924 7.777 6.479", "Si 7.067 3.332 6.479", "Si 6.280 1.111 6.479", "Si 3.137 5.556 6.479", "Si -0.007 -0.001 8.402", "Si 6.280 4.445 8.401", "Si 7.066 6.667 8.400", "Si 0.779 2.222 8.400", "Si 7.066 -0.002 8.402", "Si 3.922 4.443 8.402", "Si 3.136 2.221 8.400", "Si 9.423 6.666 8.400", "Si 3.922 7.778 10.325", "Si 7.065 3.332 10.325", "Si 6.279 7.778 10.325", "Si 9.423 3.333 10.324", "Si 6.279 1.110 10.325", "Si 3.136 5.555 10.325", "Si 3.922 1.110 10.325", "Si 10.209 5.555 10.324", "Si 3.136 2.221 12.249", "Si 9.422 6.667 12.248", "Si 7.065 6.666 12.250", "Si 0.779 2.221 12.249", "Si 7.065 -0.002 12.249", "Si 3.921 4.443 12.249", "Si -0.008 -0.001 12.249", "Si 6.279 4.444 12.249", "Si 3.921 1.110 14.173", "Si 10.207 5.555 14.173", "Si 6.278 7.779 14.174", "Si 9.422 3.332 14.173", "Si 3.922 7.777 14.173", "Si 7.065 3.332 14.172", "Si 6.279 1.110 14.172", "Si 3.135 5.556 14.172", "Si -0.008 -0.001 16.095", "Si 6.278 4.444 16.094", "Si 7.065 6.665 16.097", "Si 0.778 2.221 16.096", "Si 7.065 -0.001 16.096", "Si 3.921 4.443 16.095", "Si 3.134 2.222 16.096", "Si 9.421 6.668 16.095", "Si 3.920 7.776 18.019", "Si 7.065 3.333 18.017", "Si 6.276 7.783 18.020", "Si 9.421 3.334 18.020", "Si 6.279 1.112 18.018", "Si 3.134 5.555 18.018", "Si 3.923 1.112 18.020", "Si 10.208 5.555 18.018", "Si 3.131 2.218 19.943", "Si 9.424 6.671 19.940", "Si 7.070 6.659 19.937", "Si 0.776 2.224 19.945", "Si 7.066 0.002 19.940", "Si 3.916 4.442 19.941", "Si -0.006 0.003 19.938", "Si 6.272 4.446 19.935", "Si 3.929 1.126 21.877", "Si 10.203 5.550 21.858", "Si 6.250 7.814 21.817", "Si 9.421 3.332 21.871", "Si 3.898 7.780 21.872", "Si 7.069 3.338 21.851", "Si 6.281 1.116 21.865", "Si 3.131 5.556 21.865", "Si -0.010 0.004 23.797", "Si 6.254 4.379 23.797", "As 7.065 6.667 23.793", "Si 0.778 2.225 23.793", "Si 7.059 0.025 23.797", "Si 3.900 4.456 23.796", "Si 3.130 2.231 23.793", "Si 9.488 6.677 23.795", "Si 3.925 7.767 25.701", "Si 7.095 3.326 25.722", "Si 6.269 7.812 25.777", "Si 9.441 3.329 25.724", "Si 6.256 1.131 25.708", "Si 3.106 5.569 25.707", "Si 3.910 1.132 25.718", "Si 10.185 5.554 25.738", "Si 3.125 2.175 27.684", "Si 9.417 6.628 27.687", "Si 7.077 6.704 27.690", "Si 0.785 2.269 27.681", "Ge 7.039 -0.014 27.655", "Ge 3.890 4.426 27.656", "Ge 0.024 0.021 27.659", "Ge 6.302 4.463 27.662", "Si 3.904 1.107 29.637", "Si 10.188 5.552 29.639", "Si 6.297 7.789 29.637", "Si 9.442 3.340 29.636", "Ge 3.927 7.804 29.681", "Ge 7.072 3.360 29.683", "Ge 6.274 1.085 29.682", "Ge 3.128 5.529 29.681", "Si -0.017 -0.020 31.664", "Si 6.268 4.425 31.665", "Ge 7.041 6.664 31.613", "Ge 0.754 2.219 31.613", "Si 7.076 0.020 31.664", "Si 3.932 4.464 31.663", "Ge 3.161 2.225 31.614", "Ge 9.447 6.671 31.614", "Si 3.903 7.774 33.600", "Si 7.047 3.329 33.601", "Ge 6.272 7.756 33.640", "Ge 9.416 3.310 33.640", "Si 6.299 1.116 33.601", "Si 3.155 5.561 33.601", "Ge 3.930 1.134 33.640", "Ge 10.216 5.579 33.641", "Si 3.126 2.204 35.620", "Si 9.413 6.650 35.621", "Si 7.076 6.685 35.620", "Si 0.790 2.239 35.620", "Ge 7.041 -0.002 35.578", "Ge 3.898 4.444 35.578", "Ge 0.017 0.000 35.578", "Ge 6.304 4.446 35.579", "Si 3.903 1.107 37.559", "Si 10.190 5.552 37.559", "Si 6.300 7.783 37.558", "Si 9.443 3.337 37.559", "Ge 3.931 7.801 37.604", "Ge 7.075 3.356 37.604", "Ge 6.272 1.088 37.604", "Ge 3.128 5.533 37.604", "Si -0.016 -0.018 39.582", "Si 6.270 4.428 39.582", "Ge 7.042 6.667 39.538", "Ge 0.756 2.222 39.538", "Si 7.077 0.016 39.582", "Si 3.933 4.461 39.582", "Ge 3.161 2.222 39.538", "Ge 9.448 6.667 39.538", "Si 3.904 7.774 41.519", "Si 7.047 3.329 41.520", "Ge 6.272 7.756 41.564", "Ge 9.416 3.311 41.564", "Si 6.300 1.114 41.520", "Si 3.157 5.560 41.520", "Ge 3.932 1.133 41.564", "Ge 10.218 5.578 41.564", "Si 3.128 2.205 43.543", "Si 9.414 6.650 43.543", "Si 7.077 6.684 43.543", "Si 0.791 2.238 43.543", "Ge 7.043 -0.001 43.498", "Ge 3.900 4.444 43.498", "Ge 0.019 -0.001 43.498", "Ge 6.305 4.445 43.498", "Si 3.904 1.106 45.481", "Si 10.190 5.552 45.481", "Si 6.302 7.782 45.481", "Si 9.445 3.337 45.481", "Ge 3.933 7.800 45.523", "Ge 7.077 3.355 45.524", "Ge 6.272 1.088 45.524", "Ge 3.129 5.533 45.523", "Si -0.015 -0.017 47.500", "Si 6.271 4.428 47.500", "Ge 7.043 6.667 47.461", "Ge 0.757 2.222 47.461", "Si 7.078 0.015 47.500", "Si 3.935 4.460 47.500", "Ge 3.163 2.221 47.462", "Ge 9.449 6.666 47.462", "Si 3.902 7.775 49.438", "Si 7.045 3.330 49.438", "Ge 6.270 7.757 49.487", "Ge 9.413 3.311 49.487", "Si 6.305 1.113 49.438", "Si 3.162 5.558 49.438", "Ge 3.936 1.131 49.487", "Ge 10.223 5.577 49.487", "Si 3.127 2.205 51.463", "Si 9.414 6.651 51.463", "Si 7.080 6.682 51.462", "Si 0.793 2.237 51.462", "Ge 7.041 0.002 51.421", "Ge 3.898 4.447 51.421", "Ge 0.023 -0.005 51.421", "Ge 6.309 4.441 51.421", "Si 3.880 1.118 53.417", "Si 10.167 5.563 53.417", "Si 6.327 7.770 53.417", "Si 9.470 3.325 53.417", "Ge 3.952 7.797 53.444", "Ge 7.095 3.351 53.444", "Ge 6.255 1.091 53.444", "Ge 3.112 5.537 53.444"]}, "run_times": ["r²SCAN relaxation in our DFT code, 26 runs (224 atoms): 163 to 584 s each on 16 vCPUs (AMD EPYC).", "search of the dopant's sites with the learned potential PET-MAD (224 atoms): 619 s on 16 vCPUs (Intel Xeon).", "r²SCAN single point in our DFT code, 12 runs (2 to 224 atoms): 4 to 111 s each on 16 vCPUs (AMD EPYC).", "r²SCAN single point in our DFT code, 21 runs (224 to 448 atoms): 166 to 563 s each on 32 vCPUs (AMD EPYC).", "HSE06 single point in our DFT code, 10 runs (224 atoms): 135 to 202 s each on 32 vCPUs (AMD EPYC).", "HSE06 single point in our DFT code, 2 runs (2 to 8 atoms): 7 to 15 s each on 16 vCPUs (AMD EPYC).", "r²SCAN relaxation in our DFT code, 4 runs (448 atoms): 225 to 395 s each on 32 vCPUs (AMD EPYC).", "r²SCAN band edges of a bulk crystal in our DFT code, 4 runs (2 to 8 atoms): 4 to 18 s each on 16 vCPUs (AMD EPYC).", "HSE06 band edges of a bulk crystal in our DFT code, 2 runs (2 to 8 atoms): 6 to 24 s each on 16 vCPUs (AMD EPYC)."]}